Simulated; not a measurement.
{"formula": "C7H7BBr2O4", "space_group": "P-1", "property": "spin–orbit splittings at the band edges", "method": {"name": "r²SCAN with spin–orbit coupling", "program": "dft", "known_error": "In our tests on 11 semiconductors with no atom heavier than tellurium, r²SCAN's split-off energies were typically 5% under the measured ones (in Carrier and Wei, arXiv:cond-mat/0403409), while its gaps are usually too narrow, and its spin splittings have had only one test against measurement (Sakano et al., arXiv:1205.3005)."}, "notes": ["The bands, and so the gap, were made self-consistent with spin–orbit coupling, with no atom moved.", "The crystal has an inversion, which with time reversal keeps every level twofold, so no band's spins are split.", "Coordinates of k are in the reciprocal axes of the conventional cell.", "The remaining notes are on the crystal's structure and ground state.", "In a crystal of molecules, the gap in r²SCAN+rVV10 was typically 35 to 45% narrower than by G₀W₀ in our tests."], "structure": {"cell": {"a": 6.861, "b": 8.291, "c": 9.45, "alpha": 88.23, "beta": 79.36, "gamma": 71}, "sites": [["C", "2i", 0.1716, 0.2711, 0.0658], ["C", "2i", 0.1728, 0.1981, 0.2], ["C", "2i", 0.2164, 0.1675, 0.9427], ["C", "2i", 0.2213, 0.0193, 0.2085], ["C", "2i", 0.2367, 0.946, 0.3496], ["C", "2i", 0.2595, 0.9922, 0.9485], ["C", "2i", 0.2617, 0.9202, 0.0826], ["H", "2i", 0.1372, 0.4077, 0.0559], ["H", "2i", 0.1861, 0.685, 0.613], ["H", "2i", 0.1917, 0.4791, 0.4485], ["H", "2i", 0.2577, 0.809, 0.3592], ["H", "2i", 0.2908, 0.9141, 0.8517], ["H", "2i", 0.3127, 0.8841, 0.5905], ["H", "2i", 0.4826, 0.7238, 0.6409], ["B", "2i", 0.1111, 0.3178, 0.3405], ["O", "2i", 0.0887, 0.6309, 0.5822], ["O", "2i", 0.2284, 0.0327, 0.4549], ["O", "2i", 0.2514, 0.3908, 0.3702], ["O", "2i", 0.3317, 0.7851, 0.6521], ["Br", "2i", 0.2216, 0.2668, 0.7596], ["Br", "2i", 0.3322, 0.6794, 0.0864]], "relaxed_in": "r²SCAN+rVV10", "starting_structure": "a measured one from the Crystallography Open Database"}, "values": {"r²SCAN_gap_without_the_coupling_eV": 2.67, "r²SCAN_gap_with_the_coupling_eV": 2.65, "valence_top_at": "zone-boundary point k = (0, 0, 0.5)", "conduction_bottom_at": "near k = (0.21, 0.08, 0.13)", "valence_spin_splitting_meV": 0, "valence_spin_splitting_coefficient_α_eV_Å": 0, "conduction_spin_splitting_meV": 0, "conduction_spin_splitting_coefficient_α_eV_Å": 0}, "ground_state": {"method": "r²SCAN+rVV10", "program": "dft", "energy_above_hull_meV_per_atom": 251, "magnetic_order": "none"}, "notes_on_the_results": {"notes": ["Without the coupling, neither edge is a threefold level that lies clear of the other bands, so no split-off energy is given.", "The remaining notes are on the crystal's structure and ground state.", "Its volume ends 6% smaller than in the measured structure from which it began. The calculation leaves out thermal and zero-point expansion."]}, "run_times": {"this_property": ["r²SCAN single point, 2 runs (42 atoms): 7 s (24 k-points) and 16 s (90 k-points) on 16 vCPUs (AMD EPYC).", "r²SCAN single point with band energies, 2 runs (42 atoms, 24 k-points): 11 s (bands at 15 k-points) and 18 s (bands at 93 k-points) on 16 vCPUs (AMD EPYC).", "r²SCAN+SOC single point with band energies (42 atoms, 24 k-points, with a search for the band edges over many further k-points): 22 s on 16 vCPUs (AMD EPYC).", "Together these used 20 vCPU-minutes."]}}